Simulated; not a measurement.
{"formula": "Ni9Ge2Si", "space_group": "P4/mmm", "property": "band gap", "method": {"name": "HSE06, without phonons or spin–orbit coupling", "program": "dft", "known_error": "In our tests HSE06 closed several narrow gaps, of up to 0.3 eV, and an optical one of 0.75 eV. A zero can also be false where the real crystal has a lower symmetry."}, "caution": "The crystal's structure or ground state is in some doubt; see the notes after the results.", "structure": {"cell": {"a": 3.51, "c": 10.531}, "sites": [["Ni", "1a", 0, 0, 0], ["Ni", "2e", 0, 0.5, 0.5], ["Ni", "2g", 0, 0, 0.331], ["Ni", "4i", 0, 0.5, 0.161], ["Ge", "2h", 0.5, 0.5, 0.3312], ["Si", "1c", 0.5, 0.5, 0]], "relaxed_in": "r²SCAN", "starting_structure": "a calculated one from the Alexandria database"}, "values": {"band_gap_eV": 0.0, "sizes_of_the_largest_moments_within_atomic_spheres_μB": {"Ni": 0.63}}, "ground_state": {"method": "r²SCAN", "program": "dft", "energy_above_hull_meV_per_atom": 0, "band_gap_eV": 0.0, "magnetic_order": "ferromagnetic", "kind_of_order_is_decided_in_this_method": false}, "notes_on_the_results": {"notes": ["Neither spin has a gap at the Fermi level in HSE06.", "HSE06's run for the gap ends with other moments than the ground state's: the net moment per formula unit goes from 0.31 to 2.00 μB, the moment on one Ni goes from 0.07 to 0.63 μB and some moments are opposed to the others.", "The remaining notes are on the crystal's structure and ground state.", "The magnetic order is undecided, since no order with opposed spins was tried. DFT often gives a metal weak moments that the real one lacks, so this one's may not be real."]}, "run_times": {"this_property": ["HSE06 single point (12 atoms, 128 k-points, spin-polarised): 73 s on 16 vCPUs (AMD EPYC)."]}}